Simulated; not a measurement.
{"conductor": "Mo (bcc)", "boundary": "Σ65 (11 3 0)[001] symmetric tilt boundary", "disorientation_deg": 30.5, "series": ["The resistance of grain boundaries in Mo (bcc): symmetric tilt about [001]", "The resistance of the Σ65 (11 3 0)[001] symmetric tilt boundary in cubic conductors"], "method": "Landauer transmission at zero bias between two semi-infinite perfect crystals, from plane-wave PAW DFT in our DFT code, in r²SCAN, PBEsol and LAK (the meta-GGA of Lebeda, Aschebrock and Kümmel), all on one structure. The junction's potential comes from a slab of 206 atoms, with about 15 Å or more of each crystal, k-points that span 38 Å or more, a Gaussian smearing of 0.1 eV and no search for lower electronic states. Each crystal's potential comes from a bulk run of its own. The plane waves fade out smoothly around 450 eV in r²SCAN, 300 eV in PBEsol and 570 eV in LAK. The conductance per area, G, is averaged over the electrons' energies at 300 K, with the atoms at rest, and is summed over 946 inequivalent k-points in r²SCAN, which the program refined. With G₁ and G₂ the perfect crystals' ballistic conductances, the specific resistance is 1/G − (1/G₁ + 1/G₂)/2, a formula that takes the arriving electrons' directions to be randomised. 1 fΩ m² is 10⁻¹⁵ Ω m². In r²SCAN, PBEsol and LAK we left out the program's second self-consistent run, at 300 K and on refined k-points.", "structure_found_by": "The clean boundary is flat, ordered and at 0 K. 743 trials on interatomic potentials, ranked by the learned potential PET-MAD, proposed its forms. r²SCAN relaxed the best in a periodic bicrystal, whose boundaries are about 15 Å apart, and this is the lowest that ended soundly, or the simplest that ties with it. It was then set between two perfect crystals at r²SCAN's lattice, which were held at the offset of that bicrystal's grains, and r²SCAN relaxed the 27 Å between them again, in a slab with about 7 Å or more of each.", "tests": "On 15 ordered grain boundaries in 11 conductors, 25 Å of each crystal in the slab changed the resistance by at most 0.5%. Relaxing a region about 10 Å thicker around each of those boundaries changed its resistance by at most 2%. As a second code, SIESTA with TBtrans repeated 200 of our smaller ordered boundaries in PBEsol, on the same structures and by the same formula. Of those, 95 had a guest, and 183 were drawn at random. It gave no result on 2 more. Our DFT code's whole resistance differed from SIESTA's by a median 1.3%, and by at most 20%.", "lab_check": "This method missed its lab check. As a share of what measured polycrystals show for each boundary crossed, which is itself uncertain by up to twofold, the median resistance of clean coincidence boundaries was about 90% in Al, 20% in Cu and 20% in Ni. Against less certain measurements it was about 50% in Au and 80% in Mo. Aluminium's coherent twin resisted 9 times as much as in its one measurement, in each of two programs. Earlier studies by this method missed too, as real boundaries in bulk metals resisted more than the calculated ones.", "results": {"r²SCAN": {"specific_resistance_fOhm_m2": 0.604, "conductance_per_fOhm_m2": 0.7058, "perfect_crystal's_ballistic_conductance_per_fOhm_m2": 1.23, "percent_of_channels_reflected": 42.6, "program's_estimate_of_the_k_sum's_error_in_the_conductance_percent": 0.8}, "PBEsol": {"specific_resistance_fOhm_m2": 0.585, "conductance_per_fOhm_m2": 0.7283, "perfect_crystal's_ballistic_conductance_per_fOhm_m2": 1.27, "percent_of_channels_reflected": 42.6, "program's_estimate_of_the_k_sum's_error_in_the_conductance_percent": 0.9}, "LAK": {"specific_resistance_fOhm_m2": 0.625, "conductance_per_fOhm_m2": 0.682, "perfect_crystal's_ballistic_conductance_per_fOhm_m2": 1.19, "percent_of_channels_reflected": 42.7, "program's_estimate_of_the_k_sum's_error_in_the_conductance_percent": 0.8}}, "range_across_methods_as_percent_of_their_mean": 6.6, "resistivity_that_one_such_boundary_across_a_line_every_10_nm_would_add_uOhm_cm": {"r²SCAN": 6.04, "PBEsol": 5.85, "LAK": 6.25}, "copper_calculated_likewise": {"boundary": "Σ5 (210)[001] symmetric tilt boundary", "specific_resistance_fOhm_m2": {"r²SCAN": 0.142, "PBEsol": 0.14, "LAK": 0.146}, "this_boundary's_over_that": {"r²SCAN": 4.3, "PBEsol": 4.2, "LAK": 4.3}}, "the_boundary": {"about": "In r²SCAN, for the clean boundary in the periodic bicrystal. A bond joins atoms within 3.8 Å. An atom is disturbed if its neighbours lie, as a root mean square, over a tenth of the shortest bond from their places in either grain.", "lattice_constants_A": [3.151, 3.151, 3.151], "energy_J_m2": 2.139, "excess_volume_A3_per_A2": 0.25, "repeat's_area_A2": 56.6, "the_boundary's_plane_is": "no mirror or glide plane", "disturbed_atoms_per_nm2": 31.8, "net_bonds_missing_per_nm2": 10.6, "shortest_distances_A": {"bicrystal": {"Mo–Mo": 2.49}, "bulk": {"Mo–Mo": 2.73}}}, "its_electrons": {"method": "r²SCAN", "percent_reflected_at_0.15_eV_below_the_Fermi_level_at_it_and_0.15_eV_above": [43, 43, 43], "least_and_most_Bader_charge_e": {"between_the_crystals": {"Mo": [-0.05, 0.09]}, "in_the_lower_crystal": {"Mo": 0.01}}}, "structure": {"repeat_in_the_plane_A": [[3.1508, 0.0, 0.0], [-1.5754, 17.9622, 0.0]], "lower_crystal": {"fills_the_heights_below_A": 1.507, "vectors_A": [[3.1508, 0.0, 0.0], [1.5754, 17.9622, 0.0], [1.5754, 4.9741, 0.2763]], "atoms_A": [["Mo", -0.242, 6.494, 7.448]]}, "atoms_between_A": [["Mo", 1.334, 9.813, 1.655], ["Mo", -0.242, 14.779, 1.92], ["Mo", 2.91, 1.791, 2.187], ["Mo", 1.337, 6.775, 2.474], ["Mo", -0.24, 11.746, 2.766], ["Mo", 1.334, 16.706, 3.029], ["Mo", 1.334, 3.726, 3.292], ["Mo", -0.239, 8.715, 3.59], ["Mo", 1.335, 13.673, 3.868], ["Mo", 1.335, 0.674, 4.113], ["Mo", -0.238, 5.672, 4.393], ["Mo", 1.338, 10.651, 4.713], ["Mo", -0.24, 15.599, 4.97], ["Mo", 2.912, 2.615, 5.205], ["Mo", 1.34, 7.62, 5.519], ["Mo", -0.238, 12.581, 5.83], ["Mo", 1.335, 17.528, 6.057], ["Mo", 1.34, 4.562, 6.305], ["Mo", -0.233, 9.561, 6.652], ["Mo", 1.332, 14.498, 6.93], ["Mo", 1.333, 1.496, 7.13], ["Mo", -0.233, 6.516, 7.422], ["Mo", 1.334, 11.489, 7.79], ["Mo", -0.249, 16.416, 8.011], ["Mo", -0.241, 3.435, 8.199], ["Mo", 1.351, 8.471, 8.574], ["Mo", -0.242, 13.404, 8.911], ["Mo", 2.907, 0.382, 9.079], ["Mo", 1.346, 5.401, 9.301], ["Mo", -0.232, 10.402, 9.75], ["Mo", 1.325, 15.313, 9.995], ["Mo", 1.335, 2.318, 10.128], ["Mo", -0.209, 7.374, 10.457], ["Mo", 1.333, 12.306, 10.881], ["Mo", -0.254, 17.226, 11.028], ["Mo", -0.235, 4.254, 11.143], ["Mo", 1.384, 9.323, 11.678], ["Mo", -0.264, 14.221, 11.991], ["Mo", 2.885, 1.214, 12.075], ["Mo", 1.356, 6.254, 12.245], ["Mo", -0.269, 11.192, 12.916], ["Mo", 1.299, 16.126, 13.05], ["Mo", 1.34, 3.123, 13.104], ["Mo", -0.111, 8.236, 13.535], ["Mo", 1.228, 13.106, 13.924], ["Mo", -0.28, 5.042, 13.967], ["Mo", 1.212, 0.128, 13.965], ["Mo", 1.575, 6.965, 15.173], ["Mo", 0.0, 2.139, 15.173], ["Mo", 0.0, 15.104, 15.173], ["Mo", 1.575, 10.067, 15.173], ["Mo", 1.939, 0.128, 16.38], ["Mo", 0.28, 5.042, 16.378], ["Mo", 1.923, 13.106, 16.421], ["Mo", 0.111, 8.236, 16.81], ["Mo", 1.811, 3.123, 17.241], ["Mo", -1.299, 16.126, 17.295], ["Mo", 0.269, 11.192, 17.429], ["Mo", 1.794, 6.254, 18.1], ["Mo", 0.266, 1.214, 18.27], ["Mo", 0.264, 14.221, 18.354], ["Mo", 1.767, 9.323, 18.667], ["Mo", 0.235, 4.254, 19.202], ["Mo", 0.254, 17.226, 19.317], ["Mo", 1.818, 12.306, 19.464], ["Mo", 0.209, 7.374, 19.888], ["Mo", 1.815, 2.318, 20.217], ["Mo", -1.325, 15.313, 20.35], ["Mo", 0.232, 10.402, 20.595], ["Mo", 1.805, 5.401, 21.044], ["Mo", 0.244, 0.382, 21.266], ["Mo", 0.242, 13.404, 21.434], ["Mo", 1.8, 8.471, 21.771], ["Mo", 0.241, 3.435, 22.146], ["Mo", 0.249, 16.416, 22.334], ["Mo", 1.816, 11.489, 22.555], ["Mo", 0.233, 6.516, 22.924], ["Mo", 1.818, 1.496, 23.216], ["Mo", 1.819, 14.498, 23.415], ["Mo", 0.233, 9.561, 23.693], ["Mo", 1.81, 4.562, 24.04], ["Mo", -1.335, 17.528, 24.288], ["Mo", 0.238, 12.581, 24.516], ["Mo", 1.81, 7.62, 24.826], ["Mo", 0.239, 2.615, 25.14], ["Mo", 0.24, 15.599, 25.375], ["Mo", 1.813, 10.651, 25.632], ["Mo", 0.238, 5.672, 25.952], ["Mo", 1.815, 0.674, 26.232], ["Mo", 1.816, 13.673, 26.477], ["Mo", 0.239, 8.715, 26.756], ["Mo", 1.817, 3.726, 27.053], ["Mo", -1.334, 16.706, 27.316], ["Mo", 0.24, 11.746, 27.579], ["Mo", 1.814, 6.775, 27.871], ["Mo", 0.241, 1.791, 28.158], ["Mo", 0.242, 14.779, 28.425], ["Mo", 1.816, 9.813, 28.691]], "upper_crystal": {"fills_the_heights_above_A": 28.838, "vectors_A": [[-3.1508, 0.0, 0.0], [-1.5754, -17.9622, 0.0], [-1.5754, -4.9741, 0.2763]], "atoms_A": [["Mo", 1.817, 11.468, 22.621]]}}, "run_times": ["r²SCAN relaxation between two leads, in our DFT code (148 atoms): 758 s on 32 vCPUs (AMD EPYC).", "r²SCAN transmission in our DFT code (206 atoms): 6,623 s on 32 vCPUs (AMD EPYC).", "PBEsol transmission in our DFT code (206 atoms): 10,542 s on 32 vCPUs (Intel Xeon).", "LAK transmission in our DFT code (206 atoms): 22,250 s on 32 vCPUs (Intel Xeon)."]}